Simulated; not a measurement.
{"formula": "Pd5In2Bi", "space_group": "I4/mmm", "property": "relaxed structure and formation energy", "method": {"name": "r²SCAN", "program": "dft", "known_error": "On alloys and other crystals with few anions or none in our tests, it missed measured formation enthalpies by 0.05 eV per atom and volumes by 1.5% on average. Its competing phases and elements may have used any of our builds. Put on one zero, their energies agreed within 0.13 meV per atom in nine of ten, but about one magnetic run in fifty ended in another state."}, "notes": ["A learned potential took the relaxation's first steps, and DFT finished it. No distortion of lower symmetry was looked for, except any that an order of spins or orbitals brings, so the crystal may be unstable against one.", "The values with spin–orbit coupling rest on a further run, with no atom moved. All the others leave it out. In our tests on four compounds of Pb, formation energies lay 0.12 eV per atom below measured enthalpies on average without the coupling, and 0.03 below with it.", "The hull is built from a list of measured and predicted phases of these elements, in the same method. Most of those were relaxed by a learned potential and then loosely by DFT, which in a few left the potential's cell as it was.", "In our tests the cohesive energies of 22 transition metals missed by 0.4 eV per atom on average, and a compound carries its elements' errors in proportion.", "Without spin–orbit coupling, which lowers free atoms of Tl, Pb, Bi and Po, the cohesive energy is too high.", "The states at the Fermi level are averaged over about 0.1 eV.", "A label such as Pd1 counts that element's sites, in the structure's order.", "The formation energy is relative to fcc Pd (ferromagnetic in r²SCAN, unlike the real metal; the moments lower that metal by about 10 meV per Pd atom), tetragonal In and rhombohedral Bi.", "Our list of phases has no other structure of this formula, so none was compared."], "caution": "Some of these results are doubtful; see the notes after them.", "structure": {"cell": {"a": 4.692, "c": 12.743}, "sites": [["Pd", "2a", 0, 0, 0], ["Pd", "8g", 0, 0.5, 0.1291], ["In", "4e", 0, 0, 0.2377], ["Bi", "2b", 0, 0, 0.5]], "relaxed_in": "r²SCAN", "before_relaxation": {"source": "a calculated one from the Alexandria database", "space_group": "I4/mmm", "cell": {"a": 4.428, "c": 14.683}, "sites": [["Pd", "2a", 0, 0, 0], ["Pd", "8g", 0, 0.5, 0.1319], ["In", "4e", 0, 0, 0.244], ["Bi", "2b", 0, 0, 0.5]]}}, "values": {"formation_energy_eV_per_atom": -0.399, "energy_above_hull_meV_per_atom": 100, "cohesive_energy_eV_per_atom": 3.85, "band_gap_eV": 0.0, "states_at_fermi_level_per_eV_per_atom": 0.38, "unenhanced_sommerfeld_coefficient_mJ_per_K2_per_mol_of_atoms": 0.89, "density_g_per_cm3": 11.49, "volume_Å3_per_atom": 17.53, "magnetic_order": "none", "formation_energy_with_spin_orbit_eV_per_atom": -0.371, "band_gap_with_spin_orbit_eV": 0.0, "states_at_fermi_level_with_spin_orbit_per_eV_per_atom": 0.38, "dimensions_of_bonding": 3, "is_polar": false, "nearest_neighbours_Å": {"Pd–In": 2.72, "Pd–Bi": 2.87, "Pd–Pd": 2.87}, "neighbours": {"Pd1": "8 Pd at 2.87 Å, 2 In at 3.03 Å and 4 Bi at 3.32 Å", "Pd2": "4 In (2 at 2.72 and 2 at 2.90 Å), 8 Pd at 2.87 to 3.32 Å and 2 Bi at 2.87 Å", "In": "9 Pd (4 at 2.72, 4 at 2.90 and 1 at 3.03 Å), 4 In at 3.33 Å and 1 Bi at 3.34 Å", "Bi": "12 Pd (8 at 2.87 and 4 at 3.32 Å) and 2 In at 3.34 Å"}, "lowest_mixture_of_other_formulas": [{"formula": "Pd2In", "space_group": "Pnma", "share_of_atoms": 0.75, "formation_energy_eV_per_atom": -0.566, "structure_is_from": "the Materials Project"}, {"formula": "PdBi", "space_group": "P6_3/mmc", "share_of_atoms": 0.25, "formation_energy_eV_per_atom": -0.298, "structure_is_from": "the Materials Project"}], "energy_above_that_mixture_meV_per_atom": 100}, "notes_on_the_results": {"notes": ["The crystal's relaxation moved far from the starting structure.", "No lower state came from starting with parallel spins."]}, "run_times": {"relaxation_and_ground_state": ["The learned potential PET-MAD, first guess at the structure, which DFT may not use (8 atoms): 11 s on 4 vCPUs (AMD EPYC).", "r²SCAN single point, 5 runs (8 atoms): from 8 s (243 k-points, light settings) to 20 s (800 k-points) on 4 vCPUs (Intel Xeon), summing to 63 s.", "r²SCAN relaxation, 2 runs (8 atoms): 22 s (256 k-points, 6 steps) and 45 s (288 k-points, 12 steps) on 4 vCPUs (Intel Xeon).", "r²SCAN relaxation (8 atoms, 800 k-points, 6 steps): 9 s on 16 vCPUs (AMD EPYC).", "r²SCAN single point with band energies (8 atoms, 400 k-points, bands at 153 k-points): 30 s on 4 vCPUs (Intel Xeon).", "r²SCAN single point with density of states (8 atoms, 147 k-points, 1,176-point k-mesh for the density of states): 28 s on 4 vCPUs (Intel Xeon).", "r²SCAN+SOC single point with density of states (8 atoms, 147 k-points, 1,176-point k-mesh for the density of states): 39 s on 16 vCPUs (Intel Xeon).", "Together these used 26 vCPU-minutes."]}}